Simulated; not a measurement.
{"formula": "HfNbSi2P2", "space_group": "P4mm", "property": "electric field gradients and quadrupole couplings", "method": {"name": "r²SCAN", "program": "dft", "known_error": "In our tests on 74 crystals, 83 quadrupole couplings of various elements lay typically 10% from the measured ones, and within 25% four times in five, though small ones can be far off."}, "notes": ["The gradients are for atoms at rest. Vzz is the tensor's principal value of largest size. A coupling is the size of eQVzz/h, for the isotope's tabulated quadrupole moment Q (Stone, IAEA, INDC(NDS)-0833, 2021). A site's number counts its element's sites in the structure's order.", "Spin–orbit coupling is left out, which can move the gradients at and beside Hf. In our tests it moved some heavy elements' by next to nothing, and Bi's in Bi₂Se₃ by over half."], "caution": "Some of these results are doubtful; see the notes after them.", "values": {"sites": {"Hf": {"Vzz_1e21_V_per_m2": 0.58, "asymmetry": 0.0, "isotope": "177Hf", "quadrupole_coupling_size_MHz": 47.6, "highest_NQR_line_MHz": 10.2}, "Nb": {"Vzz_1e21_V_per_m2": -4.0, "asymmetry": 0.0, "Vzz_axis": "along c (towards a neighbouring P)", "isotope": "93Nb", "quadrupole_coupling_size_MHz": 30.9, "highest_NQR_line_MHz": 5.15}, "Si": {"Vzz_1e21_V_per_m2": -4.28, "asymmetry": 0.01}, "P1": {"Vzz_1e21_V_per_m2": -2.56, "asymmetry": 0.0}, "P2": {"Vzz_1e21_V_per_m2": 2.4, "asymmetry": 0.0}}}, "structure": {"cell": {"a": 3.466, "c": 7.946}, "sites": [["Hf", "1a", 0, 0, 0], ["Nb", "1b", 0.5, 0.5, 0.4623], ["Si", "2c", 0.5, 0, 0.7228], ["P", "1a", 0, 0, 0.3408], ["P", "1b", 0.5, 0.5, 0.125]], "relaxed_in": "r²SCAN", "starting_structure": "a calculated one from the Open Quantum Materials Database"}, "ground_state": {"method": "r²SCAN", "program": "dft", "energy_above_hull_meV_per_atom": 78, "magnetic_order": "none"}, "notes_on_the_results": {"notes": ["By Löwdin's projections, Nb's d orbitals hold 4.35 electrons, and dxy + dx²−y² − (dxz + dyz)/2 − dz² is −0.06, with z along the axis of Vzz. These counts move charge from anions to cations, so they compare only between sites with like neighbours, and to about 0.03 electron. A positive imbalance makes Vzz more positive, but uneven p orbitals, which aren't counted, often outweigh it.", "At Hf, Si, P1 and P2, a coarser mesh of k-points may change the gradient by up to a quarter, or by 0.04 × 10²¹ V/m² where it is small."]}, "run_times": {"this_property": ["r²SCAN single point with electric field gradients (6 atoms, 4,046 k-points): 10 s on 16 vCPUs (AMD EPYC).", "r²SCAN single point with electric field gradients (6 atoms, 1,960 k-points): 23 s on 4 vCPUs (AMD EPYC).", "r²SCAN single point (6 atoms, 968 k-points): 18 s on 4 vCPUs (AMD EPYC).", "Together these used 5.4 vCPU-minutes."]}}